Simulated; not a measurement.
{"formula": "Ca2Zn6In", "space_group": "P-3m1", "property": "electric field gradients and quadrupole couplings", "method": {"name": "r²SCAN", "program": "dft", "known_error": "In our tests on 74 crystals, 83 quadrupole couplings of various elements lay typically 10% from the measured ones, and within 25% four times in five, though small ones can be far off."}, "notes": ["The gradients are for atoms at rest. Vzz is the tensor's principal value of largest size. A coupling is the size of eQVzz/h, for the isotope's tabulated quadrupole moment Q (Stone, IAEA, INDC(NDS)-0833, 2021).", "Spin–orbit coupling is left out, which can move the gradients at and beside In. In our tests it moved some heavy elements' by next to nothing, and Bi's in Bi₂Se₃ by over half."], "caution": "Some of these results are doubtful; see the notes after them.", "values": {"sites": {"Ca": {"Vzz_1e21_V_per_m2": -0.18, "asymmetry": 0.0, "isotope": "43Ca", "quadrupole_coupling_size_MHz": 0.173, "highest_NQR_line_MHz": 0.037}, "Zn": {"Vzz_1e21_V_per_m2": -1.89, "asymmetry": 0.2, "isotope": "67Zn", "quadrupole_coupling_size_MHz": 5.57, "highest_NQR_line_MHz": 1.66}, "In": {"Vzz_1e21_V_per_m2": 4.3, "asymmetry": 0.0, "Vzz_axis": "along c", "isotope": "115In", "quadrupole_coupling_size_MHz": 80.3, "highest_NQR_line_MHz": 13.4}}}, "structure": {"cell": {"a": 5.784, "c": 6.016}, "sites": [["Ca", "2d", "1/3", "2/3", 0.1479], ["Zn", "6i", 0.1833, 0.8167, 0.6473], ["In", "1a", 0, 0, 0]], "relaxed_in": "r²SCAN", "starting_structure": "a calculated one from the Alexandria database"}, "ground_state": {"method": "r²SCAN", "program": "dft", "energy_above_hull_meV_per_atom": 56, "magnetic_order": "none"}, "notes_on_the_results": {"notes": ["By Löwdin's projections, In's p orbital along the axis of Vzz holds 1.08 electrons, and the two across it 1.16 each on average. These counts move charge from anions to cations, so they compare only between sites with like neighbours, and to about 0.03 electron. In our tests an imbalance of under 0.2 electron followed the gradient poorly.", "At Ca and Zn, a coarser mesh of k-points may change the gradient by up to a quarter, or by 0.04 × 10²¹ V/m² where it is small."]}, "run_times": {"this_property": ["r²SCAN single point with electric field gradients, 2 runs (9 atoms): 9 s (1,152 k-points) and 15 s (2,688 k-points) on 16 vCPUs (AMD EPYC).", "r²SCAN single point (9 atoms, 600 k-points): 22 s on 4 vCPUs (AMD EPYC).", "Together these used 7.9 vCPU-minutes."]}}